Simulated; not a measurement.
{"formula": "SbTeI", "space_group": "C2/m", "property": "Bader charges", "method": {"name": "r²SCAN+rVV10, with Bader's analysis of the density", "program": "our DFT code", "known_error": "In our tests on over 100 crystals, our DFT code's and VASP's mean charges of an element differed by 0.01 e in the median, and by about 0.3 e at most, in perchlorates, where our DFT code's match a calculation with all the electrons."}, "notes": ["A Bader charge is not an oxidation state: in a salt it's usually smaller, and in an alloy it also counts how the atoms share the space.", "Our own script averages the atoms' charges, and gives any maximum of the density on a bond between two like atoms of a non-metal or metalloid to those atoms.", "The values leave out spin–orbit coupling.", "The remaining notes are on the crystal's structure and ground state.", "With spin–orbit coupling a gap in r²SCAN+rVV10 is usually too narrow, so it needn't be nearer the real one than the gap without."], "caution": "The crystal's structure or ground state is in some doubt; see the notes after the results.", "values": {"mean_charges_e": {"Sb": 0.72, "Te": -0.27, "I": -0.45}, "mean_basin_volumes_Å3": {"Sb": 25.8, "Te": 37.5, "I": 43.8}}, "structure": {"cell": {"a": 13.865, "b": 4.251, "c": 9.355, "beta": 129.02}, "sites": [["Sb", "4i", 0.1322, 0, 0.2554], ["Te", "4i", 0.1761, 0, 0.5955], ["I", "4i", 0.4193, 0, 0.1359]], "relaxed_in": "r²SCAN+rVV10", "starting_structure": "a measured one from the Crystallography Open Database"}, "ground_state": {"method": "r²SCAN+rVV10", "program": "our DFT code", "energy_above_hull_meV_per_atom": 0, "magnetic_order": "none"}, "notes_on_the_results": {"notes": ["The remaining notes are on the crystal's structure and ground state.", "At its size, the gap in r²SCAN+rVV10 is typically 20 to 40% too narrow, by our tests, and can be under half the real one."]}, "run_times": {"this_property": ["Our DFT code, r²SCAN+rVV10 single point with Bader charges (6 atoms, 200 k-points): 20 s on 4 vCPUs (AMD EPYC)."]}}